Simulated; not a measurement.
{"formula": "Ta2Co2RuIrZn2", "space_group": "P-4m2", "property": "relaxed structure and formation energy", "method": {"name": "r²SCAN", "program": "dft", "known_error": "On magnetic metals in our tests, it missed measured formation enthalpies by 0.08 eV per atom and volumes by 2% on average. Its competing phases and elements may have used any of our builds. Put on one zero, their energies agreed within 0.13 meV per atom in nine of ten, but about one magnetic run in fifty ended in another state."}, "notes": ["A learned potential took the relaxation's first steps, and DFT finished it. No distortion of lower symmetry was looked for, except any that an order of spins or orbitals brings, so the crystal may be unstable against one.", "The values with spin–orbit coupling rest on a further run, with no atom moved and the spins started along c. All the others leave it out.", "The hull is built from a list of measured and predicted phases of these elements, in the same method. Most of those were relaxed by a learned potential and then loosely by DFT, which in a few left the potential's cell as it was.", "In our tests the cohesive energies of 22 transition metals missed by 0.4 eV per atom on average, and a compound carries its elements' errors in proportion.", "The states at the Fermi level are averaged over about 0.1 eV.", "A label such as Co1 counts that element's sites, in the structure's order.", "Our list of phases has no other structure of this formula, so none was compared.", "r²SCAN puts the magnetic metals Cr, Fe and Co too low in energy beside many of their compounds, so one that has been made can seem unstable, most of all where that element is among its competing phases. In our tests, the formation energies of CoSb, Co₂P, Zr₂Co, HfCo₂, FeGe, FeSi and Cr₃Si lay about 0.1 to 0.2 eV per atom above measured ones, but those of Pt's alloys with Cr or Fe (CrPt₃, FePt, FePt₃ and Fe₃Pt) lay about as far below.", "r²SCAN can give a metal moments that are too large, or that the real one lacks, and can choose the wrong order."], "caution": "Some of these results are doubtful; see the notes after them.", "values": {"formation_energy_eV_per_atom": -0.368, "energy_above_hull_meV_per_atom": 36, "cohesive_energy_eV_per_atom": 5.58, "band_gap_eV": 0.0, "states_at_fermi_level_per_eV_per_atom": 0.28, "unenhanced_sommerfeld_coefficient_mJ_per_K2_per_mol_of_atoms": 0.65, "density_g_per_cm3": 13.5, "volume_Å3_per_atom": 13.9, "magnetic_order": "ferrimagnetic", "kind_of_order_is_decided_in_this_method": false, "net_moment_μB_per_formula_unit": 0.07, "formation_energy_with_spin_orbit_eV_per_atom": -0.371, "band_gap_with_spin_orbit_eV": 0.0, "states_at_fermi_level_with_spin_orbit_per_eV_per_atom": 0.28, "dimensions_of_bonding": 3, "is_polar": false, "nearest_neighbours_Å": {"Co–Zn": 2.62, "Ru–Zn": 2.62, "Ta–Co": 2.62, "Ta–Ir": 2.63}, "neighbours": {"Ta": "4 Co (2 at 2.62 and 2 at 2.63 Å), 2 Ru at 2.62 Å, 2 Ir at 2.63 Å and 6 Zn (1 at 2.99, 4 at 3.03 and 1 at 3.05 Å)", "Co1": "4 Zn at 2.62 Å, 4 Ta at 2.62 Å, 2 Ir at 3.02 Å and 4 Ru at 3.03 Å", "Co2": "4 Ta at 2.63 Å, 4 Zn at 2.63 Å, 2 Ru at 3.02 Å and 4 Ir at 3.03 Å", "Ru": "4 Zn at 2.62 Å, 4 Ta at 2.62 Å and 6 Co (2 at 3.02 and 4 at 3.03 Å)", "Ir": "4 Ta at 2.63 Å, 4 Zn at 2.63 Å and 6 Co (2 at 3.02 and 4 at 3.03 Å)", "Zn": "4 Co (2 at 2.62 and 2 at 2.63 Å), 2 Ru at 2.62 Å, 2 Ir at 2.63 Å and 6 Ta (1 at 2.99, 4 at 3.03 and 1 at 3.05 Å)"}, "lowest_mixture_of_other_formulas": [{"formula": "TaCo2Zn", "space_group": "Fm-3m", "share_of_atoms": 0.5, "formation_energy_eV_per_atom": -0.216, "structure_is_from": "the Materials Project"}, {"formula": "TaRuIrZn", "space_group": "F-43m", "share_of_atoms": 0.5, "formation_energy_eV_per_atom": -0.592, "structure_is_from": "Alexandria"}], "energy_above_that_mixture_meV_per_atom": 36}, "structure": {"cell": {"a": 4.29, "c": 6.04}, "sites": [["Ta", "2g", 0, 0.5, 0.2479], ["Co", "1a", 0, 0, 0], ["Co", "1c", 0.5, 0.5, 0.5], ["Ru", "1b", 0.5, 0.5, 0], ["Ir", "1d", 0, 0, 0.5], ["Zn", "2g", 0, 0.5, 0.7523]], "relaxed_in": "r²SCAN", "before_relaxation": {"source": "a calculated one from the Open Quantum Materials Database", "space_group": "P-4m2", "cell": {"a": 4.299, "c": 6.092}, "sites": [["Ta", "2g", 0, 0.5, 0.2483], ["Co", "1a", 0, 0, 0], ["Co", "1c", 0.5, 0.5, 0.5], ["Ru", "1b", 0.5, 0.5, 0], ["Ir", "1d", 0, 0, 0.5], ["Zn", "2g", 0, 0.5, 0.7509]]}}, "notes_on_the_results": {"notes": ["Another order lies about as low in the rougher runs, and the net moment is small, so the kind of order isn't decided.", "The formation energy is relative to bcc Ta, ferromagnetic fcc Co (lower in r²SCAN than its usual form), hcp Ru, fcc Ir and hcp Zn.", "Its electrons could fill whole bands, but these overlap the next by at least 1.68 eV."]}, "run_times": {"relaxation_and_ground_state": ["The learned potential PET-OMat, first guess at the structure, which DFT may not use (8 atoms): 11 s on 4 vCPUs (AMD EPYC).", "r²SCAN single point, 9 runs (8 atoms): from 11 s (96 k-points, spin-polarised) to 65 s (768 k-points, spin-polarised) on 4 vCPUs (AMD EPYC), summing to 3.8 min.", "r²SCAN single point, 8 runs (spin-polarised): from 16 s (16 atoms, 200 k-points, light settings) to 56 s (16 atoms, 384 k-points) on 16 vCPUs (AMD EPYC), summing to 3.9 min.", "r²SCAN relaxation, 7 runs (spin-polarised): from 13 s (8 atoms, 360 k-points, 5 steps) to 65 s (16 atoms, 384 k-points, 4 steps) on 16 vCPUs (AMD EPYC), summing to 3.6 min.", "r²SCAN single point with band energies (8 atoms, 768 k-points, bands at 193 k-points, spin-polarised): 20 s on 16 vCPUs (AMD EPYC).", "r²SCAN single point with density of states (8 atoms, 245 k-points, 1,960-point k-mesh for the density of states, spin-polarised): 19 s on 16 vCPUs (AMD EPYC).", "r²SCAN+SOC single point with density of states (8 atoms, 245 k-points, 1,960-point k-mesh for the density of states): 40 s on 16 vCPUs (AMD EPYC).", "Together these used 2.6 vCPU-hours."]}}